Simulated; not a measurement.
{"material": "amorphous SiO₂/largely crystalline HfO₂ with an oxide layer of 75% B and 25% Zr", "family": "dipole layers between amorphous silica and largely crystalline hafnia", "design": {"dopant": "B", "codopant": "Zr", "share": 25}, "added_cations_1e14_per_cm2": {"B": 5.44, "Zr": 1.81}, "method": "Learned potentials made this structure. NEP89 quenched the two films, and PET-MAD relaxed them, and then, with every mass set to 25 u, melted the middle of the stack at 5000 K, held it at 3200 K for 4.5 ps, cooled it to 1400 K in 9 ps and then to 100 K, and relaxed it. r²SCAN at 500 eV (PAW, Γ point, dipole correction) then relaxed it for up to 12 steps, towards 0.12 eV/Å. Atoms tagged 0 stayed where the potentials put them, and those tagged 2 moved as one body. The undoped stacks' and crystalline oxides' values were calculated beforehand in the DFT code, with the same PAW files. A threshold shift is the vacuum step of a blank, which is the same stack with a layer of HfO₂, less this stack's.", "check_against_measurements": "This method missed its check: for six elements, differences between mean shifts were 0.32 V off, where 0.25 was allowed and predicting no change gives 0.44. That supports a large change's direction, and not its size. The other quantities are unchecked. No measured shift was compared for B. No measured shift was compared for Zr.", "limits": "There is no silicon channel, gate metal or fixed charge, and the layer was put at the interface by hand. The potentials have no explicit long-range electrostatics. PET-MAD's energies favour large dipoles more than r²SCAN's do, so it probably exaggerates differences between layers. The slab's free faces can set its gap. The melt's height is fixed by an assumed volume for each oxide, which the added thickness mostly repeats.", "note": "This is one small glass. Its step scatters from glass to glass by 0.6 to 1.2 V, depending on the layer, so only the mean of many is a prediction. A state's shares are as the DFT code divides it among the atoms, and another division would give other shares.", "zero_of_the_shifts": "The blank only adds HfO₂ to HfO₂, which should shift nothing, yet its vacuum step lies 0.26 ± 0.05 V from that of the stack with no layer, for an unknown cause. So the zero of these shifts is unsure by about that much, and those from the blank were mostly more negative than the measured ones. This layer's mean shift is negative from the blank and positive from the stack with no layer, so the calculation doesn't show which way it moves a threshold.", "threshold_shift_of_all_cells_V": {"mean": -0.006, "standard_error": 0.083, "cells": 126, "mean_from_the_stack_with_no_layer": 0.252}, "r2SCAN": {"vacuum_step_hafnia_less_silica_eV": -1.768, "slab_gap_eV": 4.097, "highest_filled_state_shares": {"Si": 0.0, "O": 0.95, "Hf": 0.03, "Zr": 0.0, "B": 0.02}, "lowest_empty_state_shares": {"Si": 0.0, "O": 0.34, "Hf": 0.2, "Zr": 0.45, "B": 0.0}, "threshold_shift_V": 0.372, "largest_force_left_eV_per_angstrom": 0.118, "dopants": {"B": {"effective_coordination_number": 3.13, "oxygen_bond_angstrom": 1.395, "share_of_its_oxygens_on_Si": 0.22, "share_of_its_oxygens_on_Hf": 0.67}, "Zr": {"effective_coordination_number": 5.13, "oxygen_bond_angstrom": 2.078, "share_of_its_oxygens_on_Si": 0.1, "share_of_its_oxygens_on_Hf": 0.8}}, "Si_O_Si_bridges": 44, "oxygens_on_one_Si": 8, "O_O_bonds": 0}, "structure_from_the_learned_potentials": {"cell_angstrom": [10.5, 10.5, 29.0], "elements": "Si O O Si O O O O O O O O O O Si O O O O Si O Si O Si O O O Si O O Si O Si Si O O O O O Si O O Si Si Si Si Si O O O O O O Si Si O O O Si Si Si Si O O O O O O Si Si O O O O Hf O O Hf Hf O O Hf O O O O O Hf Hf O O Hf Hf O O Hf O O O O O Hf O O O Hf Hf Hf O O Hf O O O Hf O O O O O O O O Hf O Hf Hf Hf Hf O O O O O O O O Hf Hf Hf Hf O O O O O O O O O Zr B B O B O O B Zr B O O O O B", "tags": "100111110011010010000000101011011001100100010100000110010011110011111001221221222221111112221121211121212221121212221122112211212111221212221111111111111111111111111", "positions_angstrom": [[5.893, 5.623, 10.024], [6.033, 1.217, 6.489], [3.886, 8.082, 8.805], [3.448, 4.755, 11.978], [1.162, 1.524, 11.986], [0.544, 6.935, 12.173], [9.951, 0.615, 10.042], [7.106, 4.705, 10.534], [4.447, 2.524, 8.216], [1.002, 2.716, 5.452], [3.339, 3.148, 12.357], [7.46, 2.295, 11.557], [8.086, 0.843, 8.175], [1.573, 7.627, 9.964], [3.244, 1.565, 8.745], [6.092, 9.52, 8.021], [2.146, 5.185, 11.128], [9.304, 9.105, 8.224], [6.905, 5.936, 6.218], [1.547, 9.244, 6.056], [5.449, 5.414, 8.468], [9.769, 4.477, 8.685], [0.288, 3.91, 7.584], [2.596, 6.413, 6.179], [4.278, 9.289, 14.801], [10.462, 9.365, 5.777], [7.917, 9.49, 10.309], [6.982, 0.121, 7.191], [3.488, 5.417, 13.448], [4.687, 5.242, 11.047], [2.14, 1.703, 6.067], [8.975, 4.247, 12.447], [6.675, 8.568, 10.818], [4.805, 9.402, 8.992], [7.857, 9.764, 6.123], [9.117, 3.412, 9.737], [8.876, 8.488, 17.875], [8.753, 5.523, 7.994], [1.642, 5.239, 5.581], [2.77, 1.712, 11.861], [5.622, 3.816, 6.316], [9.032, 7.354, 6.16], [8.516, 5.862, 6.43], [7.766, 1.284, 12.79], [4.952, 2.414, 6.665], [10.462, 0.518, 11.59], [9.152, 8.893, 6.588], [4.192, 6.049, 6.159], [2.104, 0.169, 5.515], [2.278, 7.878, 5.474], [9.487, 4.816, 5.57], [2.962, 1.804, 10.27], [0.358, 9.476, 11.756], [5.515, 5.344, 6.832], [2.284, 7.912, 8.556], [5.336, 9.444, 10.514], [2.138, 6.531, 7.734], [2.01, 1.713, 7.703], [8.826, 10.291, 9.222], [0.705, 8.396, 12.898], [1.034, 6.286, 10.735], [8.213, 3.69, 11.101], [3.814, 0.082, 8.583], [1.738, 9.137, 7.659], [0.016, 5.51, 9.766], [9.309, 0.853, 12.655], [6.447, 7.152, 10.079], [3.507, 0.468, 12.621], [3.12, 10.067, 13.963], [0.465, 4.179, 5.994], [3.65, 2.209, 5.717], [2.135, 8.844, 13.506], [7.197, 10.204, 23.482], [1.949, 3.193, 23.499], [2.383, 8.4, 19.357], [1.949, 10.198, 23.487], [4.392, 6.69, 23.548], [7.397, 8.499, 19.346], [5.821, 3.193, 22.007], [9.636, 3.197, 23.545], [7.196, 3.201, 23.475], [0.576, 10.199, 22.015], [9.638, 6.7, 23.539], [0.792, 6.681, 19.91], [3.942, 9.119, 17.986], [6.015, 6.814, 19.947], [9.574, 3.396, 15.94], [7.542, 4.786, 19.464], [7.776, 2.546, 16.028], [1.949, 6.7, 23.497], [4.392, 3.188, 23.543], [0.578, 3.2, 22.024], [2.226, 5.02, 19.434], [0.865, 1.414, 17.94], [9.961, 4.948, 21.73], [4.564, 7.939, 16.238], [1.985, 8.446, 21.535], [5.776, 6.509, 15.481], [3.371, 10.14, 19.967], [3.322, 6.643, 19.232], [7.233, 8.448, 21.53], [10.023, 6.771, 18.341], [9.96, 8.449, 21.724], [4.404, 1.586, 15.703], [1.988, 4.951, 21.542], [8.491, 8.448, 23.112], [3.241, 1.441, 23.12], [4.492, 2.834, 17.256], [8.481, 10.281, 19.621], [7.235, 4.956, 21.526], [7.324, 1.529, 19.285], [4.392, 10.191, 23.546], [0.915, 3.212, 19.868], [9.638, 10.198, 23.538], [8.488, 1.448, 23.109], [7.232, 1.449, 21.524], [2.578, 2.992, 15.899], [8.516, 6.759, 19.7], [9.96, 1.452, 21.725], [4.705, 1.442, 21.724], [8.755, 1.277, 17.499], [6.078, 7.687, 17.844], [4.71, 4.944, 21.732], [3.241, 8.44, 23.121], [0.802, 5.094, 14.61], [2.711, 5.036, 15.192], [8.488, 4.948, 23.112], [10.061, 10.209, 18.292], [5.822, 10.194, 22.013], [0.872, 8.5, 17.999], [7.876, 8.91, 14.396], [6.01, 5.266, 18.195], [1.985, 1.453, 21.536], [4.708, 8.442, 21.73], [6.219, 3.169, 19.951], [7.198, 6.7, 23.491], [0.807, 10.285, 19.891], [0.579, 6.699, 22.02], [5.827, 6.694, 22.018], [3.244, 4.942, 23.126], [2.264, 1.456, 19.433], [5.837, 10.193, 19.455], [4.755, 4.43, 15.959], [7.11, 4.434, 15.5], [2.353, 0.732, 14.872], [8.715, 3.037, 19.41], [7.573, 1.958, 14.233], [0.968, 5.04, 17.848], [3.051, 6.736, 16.154], [8.963, 5.034, 17.97], [9.407, 4.841, 14.35], [7.191, 9.196, 13.252], [8.917, 7.985, 14.414], [3.244, 3.384, 18.813], [5.857, 6.55, 18.6], [6.422, 2.317, 17.53], [4.042, 1.07, 18.362], [3.081, 1.758, 15.431], [10.264, 3.282, 18.014], [5.926, 5.176, 15.658], [8.762, 6.672, 14.69], [6.91, 8.184, 12.376], [10.168, 8.477, 14.135], [6.838, 10.459, 12.845], [4.366, 10.233, 18.884]]}, "structure_after_r2SCAN": {"cell_angstrom": [10.5, 10.5, 29.0], "elements": "Si O O Si O O O O O O O O O O Si O O O O Si O Si O Si O O O Si O O Si O Si Si O O O O O Si O O Si Si Si Si Si O O O O O O Si Si O O O Si Si Si Si O O O O O O Si Si O O O O Hf O O Hf Hf O O Hf O O O O O Hf Hf O O Hf Hf O O Hf O O O O O Hf O O O Hf Hf Hf O O Hf O O O Hf O O O O O O O O Hf O Hf Hf Hf Hf O O O O O O O O Hf Hf Hf Hf O O O O O O O O O Zr B B O B O O B Zr B O O O O B", "tags": "100111110011010010000000101011011001100100010100000110010011110011111001221221222221111112221121211121212221121212221122112211212111221212221111111111111111111111111", "positions_angstrom": [[5.89, 5.669, 9.999], [6.033, 1.217, 6.489], [3.886, 8.082, 8.805], [3.407, 4.883, 11.913], [1.045, 1.721, 11.947], [0.461, 7.048, 12.124], [9.942, 0.68, 9.989], [7.073, 4.711, 10.466], [4.447, 2.524, 8.216], [1.002, 2.716, 5.452], [3.269, 3.288, 12.309], [7.407, 2.297, 11.414], [8.086, 0.843, 8.175], [1.522, 7.688, 9.94], [3.244, 1.565, 8.745], [6.092, 9.52, 8.021], [2.113, 5.29, 11.055], [9.304, 9.105, 8.224], [6.905, 5.936, 6.218], [1.547, 9.244, 6.056], [5.449, 5.414, 8.468], [9.769, 4.477, 8.685], [0.288, 3.91, 7.584], [2.596, 6.413, 6.179], [4.258, 9.558, 14.631], [10.462, 9.365, 5.777], [7.937, 9.518, 10.314], [6.982, 0.121, 7.191], [3.399, 5.618, 13.341], [4.677, 5.332, 11.023], [2.14, 1.703, 6.067], [8.911, 4.291, 12.336], [6.695, 8.59, 10.802], [4.805, 9.402, 8.992], [7.857, 9.764, 6.123], [9.11, 3.393, 9.693], [8.653, 8.848, 17.585], [8.753, 5.523, 7.994], [1.642, 5.239, 5.581], [2.658, 1.875, 11.8], [5.622, 3.816, 6.316], [9.032, 7.354, 6.16], [8.516, 5.862, 6.43], [7.678, 1.32, 12.672], [4.952, 2.414, 6.665], [10.419, 0.63, 11.542], [9.152, 8.893, 6.588], [4.192, 6.049, 6.159], [2.104, 0.169, 5.515], [2.278, 7.878, 5.474], [9.487, 4.816, 5.57], [2.877, 1.907, 10.223], [0.422, 9.616, 11.686], [5.515, 5.344, 6.832], [2.284, 7.912, 8.556], [5.338, 9.44, 10.513], [2.138, 6.531, 7.734], [2.01, 1.713, 7.703], [8.835, 10.305, 9.207], [0.667, 8.519, 12.83], [0.969, 6.361, 10.706], [8.168, 3.692, 11.01], [3.814, 0.082, 8.583], [1.738, 9.137, 7.659], [-0.044, 5.536, 9.78], [9.22, 0.866, 12.589], [6.489, 7.176, 10.059], [3.386, 0.597, 12.49], [3.024, 10.246, 13.846], [0.465, 4.179, 5.994], [3.65, 2.209, 5.717], [2.078, 8.955, 13.494], [6.976, 10.567, 23.186], [1.728, 3.556, 23.203], [2.161, 8.753, 19.064], [1.728, 10.561, 23.191], [4.172, 7.053, 23.252], [7.198, 8.854, 19.063], [5.601, 3.556, 21.712], [9.416, 3.56, 23.249], [6.976, 3.564, 23.179], [0.356, 10.562, 21.719], [9.417, 7.064, 23.243], [0.567, 7.03, 19.596], [3.73, 9.436, 17.734], [5.813, 7.158, 19.663], [9.394, 3.648, 15.702], [7.343, 5.131, 19.181], [7.578, 2.809, 15.787], [1.728, 7.064, 23.202], [4.172, 3.551, 23.247], [0.358, 3.563, 21.728], [2.008, 5.376, 19.144], [0.667, 1.755, 17.674], [9.741, 5.311, 21.434], [4.42, 8.182, 16.025], [1.764, 8.809, 21.239], [5.622, 6.766, 15.238], [3.154, 10.482, 19.711], [3.11, 6.992, 18.957], [7.012, 8.811, 21.234], [9.796, 7.121, 18.01], [9.739, 8.812, 21.428], [4.307, 1.888, 15.45], [1.767, 5.314, 21.246], [8.27, 8.812, 22.816], [3.02, 1.804, 22.824], [4.32, 3.118, 17.05], [8.282, 10.615, 19.368], [7.014, 5.319, 21.23], [7.138, 1.866, 19.024], [4.171, 10.554, 23.25], [0.699, 3.571, 19.583], [9.417, 10.562, 23.242], [8.267, 1.811, 22.813], [7.011, 1.812, 21.228], [2.426, 3.206, 15.714], [8.314, 7.111, 19.389], [9.74, 1.815, 21.429], [4.484, 1.805, 21.428], [8.567, 1.616, 17.277], [5.891, 8.028, 17.572], [4.49, 5.308, 21.437], [3.02, 8.803, 22.825], [0.697, 5.289, 14.417], [2.575, 5.269, 15.057], [8.268, 5.311, 22.816], [9.854, 10.553, 18.017], [5.602, 10.557, 21.717], [0.659, 8.852, 17.695], [7.804, 9.091, 14.38], [5.826, 5.616, 17.912], [1.764, 1.816, 21.24], [4.488, 8.805, 21.434], [5.998, 3.523, 19.652], [6.978, 7.063, 23.196], [0.598, 10.622, 19.605], [0.358, 7.062, 21.725], [5.607, 7.058, 21.722], [3.023, 5.305, 22.83], [2.05, 1.802, 19.155], [5.617, 10.531, 19.182], [4.598, 4.699, 15.763], [6.92, 4.667, 15.224], [2.248, 0.921, 14.735], [8.507, 3.386, 19.158], [7.434, 2.07, 14.062], [0.782, 5.357, 17.536], [2.891, 6.996, 15.97], [8.765, 5.357, 17.687], [9.314, 5.064, 14.165], [7.126, 9.289, 13.214], [8.85, 8.171, 14.38], [3.04, 3.733, 18.562], [5.66, 6.89, 18.328], [6.239, 2.595, 17.286], [3.822, 1.387, 18.09], [2.969, 1.988, 15.237], [10.055, 3.617, 17.752], [5.763, 5.437, 15.413], [8.721, 6.877, 14.751], [6.93, 8.23, 12.369], [10.078, 8.651, 14.009], [6.726, 10.516, 12.753], [4.148, 10.554, 18.626]]}, "run_times": ["melt and quench of 2 cells with the learned potential PET-MAD, 64 runs (165 atoms): 2,003 to 8,393 s each on 4 vCPUs (AMD EPYC, Intel Xeon).", "r²SCAN relaxation, 128 runs (165 atoms): 113 to 844 s each on 16 vCPUs (AMD EPYC, Intel Xeon).", "HSE06 single point, 4 runs (165 atoms): 447 to 680 s each on 16 vCPUs (AMD EPYC, Intel Xeon)."]}